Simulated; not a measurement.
{"formula": "BiCuW2O8", "space_group": "P-1", "property": "quasiparticle band gap", "method": {"name": "G₀W₀ from r²SCAN with the DFT code's correction for the incomplete basis, without phonons or spin–orbit coupling, but for the values that name the coupling", "program": "The DFT code, with the basis correction from", "known_error": "In our tests on 40 compounds of Cu, G₀W₀ from r²SCAN with the basis correction and the self-energy's diagonal alone missed 26 measured band gaps by 0.3 eV on average (by 14% in the median) and by 0.8 at worst, and was too wide in 6 and too narrow in 20. It lay from 0.19 eV below to 0.78 eV above the 14 measured optical gaps, which excitons can lower, and differed from them by 7% in the median. Spin–orbit coupling was included in those tests."}, "notes": ["For the gap with spin–orbit coupling, each band edge is moved as the coupling moves it in r²SCAN.", "Excitons absorb light below this gap: by some tens of meV in a covalent semiconductor, by up to several tenths of an eV in an oxide, and by 1 to 4 eV where molecular ions or separate groups, such as NO₂⁻ or VO₄³⁻, hold them.", "Coordinates of k are in the reciprocal axes of the conventional cell.", "The remaining notes are on the crystal's structure and ground state.", "A measured crystal that otherwise matches it is reported with a distortion to a lower symmetry, which the calculated one lacks.", "r²SCAN binds monovalent Cu in oxides too weakly against divalent Cu and the metal, by about 0.1 eV for each Cu atom in our test against measurement. So it makes Cu₂O unstable against CuO and Cu, though the real one is stable."], "values": {"band_gap_eV": 2.39, "gap_type": "indirect, but nearly direct", "valence_top_at": "zone-boundary point k = (0.5, −0.5, 0)", "conduction_bottom_at": "near k = (−0.25, 0.48, 0.17)", "least_direct_gap_eV": 2.45, "least_direct_gap_at": "near k = (−0.36, 0.44, 0.12)", "numerical_error_eV": 0.25, "quasiparticle_weight_at_valence_top": 0.64, "quasiparticle_weight_at_conduction_bottom": 0.76, "gap_between_the_same_states_in_r²SCAN_eV": 1.35, "gap_between_the_same_states_with_bare_exchange_eV": 12.7, "band_gap_with_spin_orbit_eV": 1.94, "gap_type_with_spin_orbit": "direct, or nearly so", "conduction_bottom_with_spin_orbit_at": "zone-boundary point k = (0.5, −0.5, 0)", "least_direct_gap_with_spin_orbit_eV": 1.94}, "measured": ["Measured: smallest direct gap 1.97 eV (triclinic, powder, steady-state photoluminescence).", "Measured: smallest direct gap 1.95 eV (triclinic, powder, UV-vis absorption)."], "structure": {"cell": {"a": 5.01, "b": 6.052, "c": 6.161, "alpha": 109.45, "beta": 92.08, "gamma": 112.49}, "sites": [["Bi", "1a", 0, 0, 0], ["Cu", "1f", 0.5, 0, 0.5], ["W", "2i", 0.2443, 0.4767, 0.6667], ["O", "2i", 0.003, 0.254, 0.7759], ["O", "2i", 0.032, 0.6899, 0.6623], ["O", "2i", 0.4608, 0.2968, 0.5227], ["O", "2i", 0.4965, 0.7255, 0.9244]], "relaxed_in": "r²SCAN", "starting_structure": "a measured one from the Crystallography Open Database"}, "ground_state": {"method": "r²SCAN", "program": "dft", "energy_above_hull_meV_per_atom": 28, "band_gap_eV": 1.35, "band_gap_with_spin_orbit_eV": 0.94, "magnetic_order": "none"}, "notes_on_the_results": {"notes": ["Other k-points, in another valley or along a flat band, lie so near an edge in energy that whether the gap is direct is too close to tell. Taken at face value, the valence band is 0.02 eV lower at the zone-boundary point k = (0.5, −0.5, 0.5) than at the zone-boundary point k = (0.5, −0.5, 0), and the conduction band is 0.02 eV higher at the zone-boundary point k = (0, 0, 0.5) than at a point near k = (−0.25, 0.48, 0.17).", "On 36 k-points, with the screening and the empty bands cut off at 100 eV, G₀W₀'s gap is an unconverged 2.29 eV between the final edge states. Extrapolating the mesh, from 18 and 36 points, changes that by +0.02 eV. The DFT code's own correction for the incomplete basis, taken from two further runs on that finer mesh, one without it and one with it and with the program's own choice of bands and screening cutoff, changes it by +0.08 eV. An edge lies between the mesh's points, where the correction is interpolated. The numerical error is about ±0.25 eV, mostly from the basis. The basis's share of that error isn't measured for this crystal, but is taken as 40% of the correction, and at least 0.25 eV.", "The compact d levels of Cu converge very slowly with the basis in GW, so where they form a band edge, the gap rests on the DFT code's correction for that basis, and may be off by a few tenths of an eV.", "As is usual, this G₀W₀ takes only the self-energy's diagonal, and linearises the quasiparticle equation. The weights Z are from the runs without the basis correction.", "The DFT code gives the quasiparticle levels and their correction for the basis, and our own scripts extrapolate them in k-points and interpolate them onto a denser mesh of k-points.", "The remaining notes are on the crystal's structure and ground state.", "The crystal's relaxation began in space group P1 with 12 atoms in the primitive cell, and ended within 0.03 Å of the higher symmetry of space group P-1."]}, "run_times": {"this_property": ["G₀W₀@r²SCAN quasiparticle energies with their ground state (12 atoms, 18 k-points, 418 bands, 100 eV screening cutoff): 1.8 min on 4 vCPUs (Intel Xeon).", "G₀W₀@r²SCAN quasiparticle energies with their ground state (12 atoms, 36 k-points, 418 bands, 100 eV screening cutoff): 35 s on 16 vCPUs (Intel Xeon).", "r²SCAN single point with band energies, 2 runs (12 atoms, 64 k-points): 11 s (bands at 2 k-points) and 41 s (bands at 24 k-points) on 4 vCPUs (Intel Xeon).", "G₀W₀@r²SCAN quasiparticle energies without the basis correction, with their ground state (12 atoms, 36 k-points, 418 bands, 100 eV screening cutoff): 64 s on 4 vCPUs (Intel Xeon).", "G₀W₀@r²SCAN quasiparticle energies with the basis correction, with their ground state (12 atoms, 36 k-points, 284 bands, 101 eV screening cutoff): 77 s on 4 vCPUs (Intel Xeon).", "r²SCAN+SOC single point with band energies (12 atoms, 64 k-points, with a search for the band edges over many further k-points): 14 s on 16 vCPUs (AMD EPYC).", "Together these used 33 vCPU-minutes."]}}